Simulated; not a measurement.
{"formula": "Li13P4N10Cl3", "space_group": "Fm-3m", "property": "dielectric response", "method": {"name": "r²SCAN perturbation theory, at 0 K", "program": "dft", "known_error": "In our tests against measurements, in r²SCAN, electronic permittivities of main-group and closed-shell compounds were typically 4% too high (65 crystals)."}, "notes": ["The indices and the reflectance, at normal incidence, hold well below the gap and above the vibrations, and the polarisability is by Clausius and Mossotti's relation.", "Tensors have x along a and y in the plane of a and b, and a Born tensor is that of the atom at its site's listed position, with a row for each direction of the field. An element's sites are numbered in the structure's order.", "The listed frequencies are harmonic, at Γ and transverse, with each degenerate set given once, and a negative one is imaginary. Stability away from Γ wasn't calculated.", "The remaining notes are on the crystal's structure and ground state.", "The gap in r²SCAN is typically 20 to 30% too narrow, by our tests."], "caution": "Some of these results are doubtful; see the notes after them.", "structure": {"cell": {"a": 13.852}, "sites": [["Li", "24e", 0.144, 0, 0], ["Li", "32f", 0.3718, 0.3718, 0.3718], ["Li", "48h", 0, 0.1821, 0.1821], ["P", "32f", 0.1776, 0.1776, 0.1776], ["N", "32f", 0.1123, 0.1123, 0.1123], ["N", "48g", 0.1133, 0.25, 0.25], ["Cl", "24e", 0.3162, 0, 0]], "relaxed_in": "r²SCAN", "starting_structure": "a measured one from the Crystallography Open Database"}, "values": {"static_permittivity": null, "electronic_permittivity": 3.37, "ionic_permittivity": null, "refractive_index": 1.84, "principal_refractive_indices": [1.836, 1.836, 1.836], "birefringence": 0.0, "reflectance_below_the_gap": 0.087, "electronic_polarisability_Å3_per_formula_unit": 35.0, "static_permittivity_tensor": null, "electronic_permittivity_tensor": [[3.37, 0, 0], [0, 3.37, 0], [0, 0, 3.37]], "born_charges_e": [{"site": "Li1", "mean": 1.22, "tensor": [[0.83, 0, 0], [0, 1.41, 0], [0, 0, 1.41]]}, {"site": "Li2", "mean": 1.14, "tensor": [[1.14, 0.16, 0.16], [0.16, 1.14, 0.16], [0.16, 0.16, 1.14]]}, {"site": "Li3", "mean": 1.04, "tensor": [[1.53, 0, 0], [0, 0.8, -0.04], [0, -0.04, 0.8]]}, {"site": "P", "mean": 2.77, "tensor": [[2.77, 0.27, 0.27], [0.27, 2.77, 0.27], [0.27, 0.27, 2.77]]}, {"site": "N1", "mean": -2.16, "tensor": [[-2.16, -0.32, -0.32], [-0.32, -2.16, -0.32], [-0.32, -0.32, -2.16]]}, {"site": "N2", "mean": -2.19, "tensor": [[-2.2, 0, 0], [0, -2.19, -0.75], [0, -0.75, -2.19]]}, {"site": "Cl", "mean": -1.25, "tensor": [[-1.0, 0, 0], [0, -1.38, 0], [0, 0, -1.38]]}], "infrared_active_frequencies_cm-1": [101, 168, 176, 201, 264, 304, 399, 426, 437, 467, 550, 653, 757, 998, 1114], "permittivity_that_each_adds": null, "other_optical_frequencies_cm-1": [-48, 93, 109, 118, 132, 134, 161, 178, 181, 183, 184, 184, 192, 196, 197, 206, 219, 231, 275, 281, 303, 304, 309, 311, 325, 366, 371, 391, 396, 399, 418, 431, 438, 447, 482, 482, 490, 505, 507, 527, 564, 576, 577, 584, 646, 658, 800, 804, 808, 814, 868, 869, 871, 988, 1083, 1120, 1177], "highest_polar_longitudinal_frequency_cm-1": 1152}, "ground_state": {"method": "r²SCAN", "program": "dft", "energy_above_hull_meV_per_atom": 0, "magnetic_order": "none"}, "notes_on_the_results": {"notes": ["The static permittivity is too unsure to count as a result. A vibration at Γ is imaginary, at 48i cm⁻¹, so in r²SCAN the crystal would distort, unless zero-point motion or heat holds it. The ions' response holds only at a minimum. Moving the atoms along the vibration at 48i cm⁻¹ would lower the space group to I4/m, R-3 or C2/m, or further, depending on how its components are combined. As calculated, the static permittivity would be 17.0.", "The lowest optical vibration's kinetic energy is 55% Li and 43% Cl, and the highest one's 61% N and 38% P.", "By site, the lowest vibration's kinetic energy is 43% Cl, 39% Li3 and 15% Li1.", "The structure's symmetry forbids piezoelectricity."]}, "run_times": {"this_property": ["r²SCAN DFPT Γ-point phonons, permittivity and Born charges with their ground state (60 atoms, 16 k-points, further k-points of its own for the field's response): 69 s on 16 vCPUs (AMD EPYC)."]}}